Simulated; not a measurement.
{"formula": "V2RhPd8", "space_group": "C2/m", "property": "Bader charges", "method": {"name": "r²SCAN, with Bader's analysis of the density", "program": "our DFT code", "known_error": "In our tests on over 100 crystals, our DFT code's and VASP's mean charges of an element differed by 0.01 e in the median, and by about 0.3 e at most, in perchlorates, where our DFT code's match a calculation with all the electrons."}, "notes": ["Sites are numbered by element in the order of the structure's list, and are given only where an element's atoms differ by 0.05 e or more.", "A Bader charge is not an oxidation state: in a salt it's usually smaller, and in an alloy it also counts how the atoms share the space.", "Our own script averages the atoms' charges, and gives any maximum of the density on a bond between two like atoms of a non-metal or metalloid to those atoms.", "Electrons between the atoms, as in an electride, count as an atom's unless the density has a maximum there.", "The remaining notes are on the crystal's structure and ground state.", "r²SCAN can give a metal moments that are too large, or that the real one lacks, and can choose the wrong order."], "structure": {"cell": {"a": 13.866, "b": 3.903, "c": 6.168, "beta": 106.42}, "sites": [["V", "4i", 0.2759, 0, 0.3558], ["Rh", "2a", 0, 0, 0], ["Pd", "4i", 0.0977, 0, 0.4555], ["Pd", "4i", 0.1812, 0, 0.9134], ["Pd", "4i", 0.357, 0, 0.8008], ["Pd", "4i", 0.4531, 0, 0.2699]], "relaxed_in": "r²SCAN", "starting_structure": "a calculated one from the Alexandria database"}, "values": {"mean_charges_e": {"V": 1.23, "Rh": 0.03, "Pd": -0.31}, "charges_of_unlike_sites_e": {"Pd1": -0.37, "Pd2": -0.31, "Pd3": -0.39, "Pd4": -0.17}, "mean_basin_volumes_Å3": {"V": 10.0, "Rh": 15.2, "Pd": 15.6}}, "ground_state": {"method": "r²SCAN", "program": "our DFT code", "energy_above_hull_meV_per_atom": 81, "magnetic_order": "ferrimagnetic"}, "run_times": {"this_property": ["Our DFT code, r²SCAN single point with Bader charges (11 atoms, 600 k-points, spin-polarised): 2.5 min on 16 vCPUs (Intel Xeon)."]}}